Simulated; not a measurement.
{"formula": "Sr2Pt4InAs3", "space_group": "P-4m2", "property": "plasma frequency and Fermi velocity", "method": {"name": "r²SCAN", "program": "The DFT code and BoltzTraP2 26.3.1", "known_error": "In our tests on 28 metals, its plasma frequencies missed the measured ones by 13% in the median and were mostly too high, most of all in the magnets Fe and FeSn, at 1.7 and 2.6 times the measured."}, "notes": ["BoltzTraP2 interpolated the bands from 1650 irreducible k-points. The sums over the Fermi surface are at 300 K, without spin–orbit coupling. The plasma frequency is Drude's, unscreened. All electrons are taken to have one mean free path λ, which isn't calculated. Correlations that make electrons heavier are left out."], "structure": {"cell": {"a": 4.451, "c": 10.433}, "sites": [["Sr", "2g", 0, 0.5, 0.2406], ["Pt", "1a", 0, 0, 0], ["Pt", "1b", 0.5, 0.5, 0], ["Pt", "2g", 0, 0.5, 0.64], ["In", "1c", 0.5, 0.5, 0.5], ["As", "1d", 0, 0, 0.5], ["As", "2g", 0, 0.5, 0.8768]], "relaxed_in": "r²SCAN", "starting_structure": "a calculated one from the Alexandria database"}, "values": {"plasma_frequency_eV": 4.16, "rms_fermi_velocity_1e5_m_per_s": 4.89, "resistivity_times_mean_free_path_1e-16_ohm_m2": 14.8, "lowest_plasma_frequency_eV": 3.01, "highest_plasma_frequency_eV": 4.63, "resistivity_times_mean_free_path_along_best_axis_1e-16_ohm_m2": 12.3, "resistivity_times_mean_free_path_along_worst_axis_1e-16_ohm_m2": 25.2}, "ground_state": {"method": "r²SCAN", "program": "dft", "energy_above_hull_meV_per_atom": 131, "magnetic_order": "none"}, "notes_on_the_results": {"notes": ["The plasma frequency is 4.63 eV in the ab plane and 3.01 along c, with a root mean square of 4.16. On their own k-mesh, these sums have 0.57 states per eV and atom at the Fermi level.", "The resistivity times λ is 12.3 × 10⁻¹⁶ Ω m² in the ab plane and 25.2 along c, with a harmonic mean of 14.8."]}, "run_times": {"this_property": ["r²SCAN single point with band energies (10 atoms, 256 k-points, bands at 50 k-points): 64 s on 4 vCPUs (Intel Xeon).", "r²SCAN single point with band energies, 9 runs (10 atoms, 256 k-points): from 14 s (bands at 105 k-points) to 62 s (bands at 320 k-points) on 16 vCPUs (Intel Xeon), summing to 6.9 min.", "BoltzTraP2, band interpolation and Boltzmann transport, 5 runs (10 atoms, 6 bands): from 4 s (50 irreducible k-points) to 27 s (1,650 irreducible k-points) on 4 vCPUs (AMD EPYC), summing to 48 s.", "Together these used 2.0 vCPU-hours."]}}